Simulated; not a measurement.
{"series": "MoOI2* → MoOI* + I*, on the clean faces of conductors", "what_changes": "the face", "about": "These values are gathered from the members' own records, and the series may have further members that aren't given here. A pair of members is compared in the methods that have both. The methods disagree on it if two put it in opposite orders, each by more than any stated margin, and it's otherwise too close to tell if one is within that margin. Signs are counted likewise. A percentage is null where the mean size is within the margin. Agreement between methods doesn't show that they're right.", "quantities": [{"quantity": "the reaction's energy, in eV", "methods_and_checks": ["Plane-wave PAW DFT. rev-vdW-DF2 made the structures and vibrations, from starts that learned potentials proposed, and r²SCAN+rVV10, optB88-vdW and RPBE are single points on those structures. optB88-vdW is close kin to rev-vdW-DF2, so their agreement shows little, and RPBE has no dispersion, so it binds large fragments too weakly. A star marks what is adsorbed. Each fragment is alone in its cell on a clean face, where a film that grows is crowded and rough. Energies are electronic, with no zero-point energy unless they say so. Against 9 binding energies of H, O and small molecules on Ru, Rh and Ir, derived from measurements, the mean absolute error was 0.33 eV (29% of the mean size) in rev-vdW-DF2, 0.49 (43%) in r²SCAN+rVV10, 0.33 (29%) in optB88-vdW and 0.29 (25%) in RPBE. In rev-vdW-DF2, all of them were too strong. RPBE's error is mostly that of NH₃ and two alkanes, which it binds too weakly or not at all. In rev-vdW-DF2, 7 differences between them of over 0.2 eV (0.61 on average) were 25% off, and 100% had the right sign. So rev-vdW-DF2 missed our pass mark (0.2 eV and 25%, with differences under 50% off and 85% right in sign). Trends between faces are barely tested. No measured case had a halogen, a precursor or a large ligand, or was on Mo or a compound. In all 26 whole reactions that were checked against tabulated enthalpies (of metal halides, carbonyls and RuO₄), all four methods put the way from the gaseous precursor to the film too far uphill, by a mean 1.6 to 1.9 eV a molecule (47% to 57% of the mean size). Their spread doesn't show this error, and how it's shared among the steps is unknown."], "members": [{"member": "Mo(110)", "rev-vdW-DF2": -0.49, "r²SCAN+rVV10": -0.52, "optB88-vdW": -0.47, "RPBE": -0.55}, {"member": "Mo(111)", "note": "MoOI2* is 0.10 eV higher in rev-vdW-DF2 in the lowest pose found with no bond past the usual limit.", "rev-vdW-DF2": -0.19, "r²SCAN+rVV10": -0.2, "optB88-vdW": -0.2, "RPBE": -0.42}, {"member": "Mo(321)", "note": "MoOI2* is 0.18 eV higher in rev-vdW-DF2 in the lowest pose found with no bond past the usual limit.", "rev-vdW-DF2": -0.28, "r²SCAN+rVV10": -0.34, "optB88-vdW": -0.3, "RPBE": -0.4}, {"member": "Mo₃Si(110)", "rev-vdW-DF2": 0.27, "r²SCAN+rVV10": 0.28, "optB88-vdW": 0.26, "RPBE": 0.11}, {"member": "Mo₅Si₃(110)", "rev-vdW-DF2": -0.12, "r²SCAN+rVV10": -0.07, "optB88-vdW": -0.17, "RPBE": -0.16}, {"member": "hexagonal MoSi₂(10-11)", "note": "I* moves an atom of the slab by 0.85 Å, so it doesn't simply lie on the face as that was cut.", "rev-vdW-DF2": -0.07, "r²SCAN+rVV10": -0.14, "optB88-vdW": -0.05, "RPBE": 0.08}, {"member": "tetragonal MoSi₂(110)", "rev-vdW-DF2": 0.36, "r²SCAN+rVV10": 0.38, "optB88-vdW": 0.36, "RPBE": 0.06}, {"member": "tetragonal MoSi₂(112)", "rev-vdW-DF2": -0.42, "r²SCAN+rVV10": -0.4, "optB88-vdW": -0.46, "RPBE": -0.73}], "agreement": {"margin": 0.05, "all methods but RPBE": {"on_each_member's_sign": {"agree": 7, "disagree": 0, "too_close_to_tell": 1}, "on_each_pair's_order": {"agree": 25, "disagree": 1, "too_close_to_tell": 2}}, "all methods": {"on_each_member's_sign": {"agree": 7, "disagree": 1}, "on_each_pair's_order": {"agree": 21, "disagree": 2, "too_close_to_tell": 5}}, "r²SCAN+rVV10 against rev-vdW-DF2": {"on_each_member's_sign": {"agree": 8, "disagree": 0}, "on_each_pair's_order": {"agree": 27, "disagree": 0, "too_close_to_tell": 1}, "mean_difference": -0.00875, "mean_absolute_difference_as_percent_of_the_mean_size": 12.3, "mean_absolute_difference_in_changes_between_members_as_percent_of_their_mean_size": 14.0}, "optB88-vdW against rev-vdW-DF2": {"on_each_member's_sign": {"agree": 7, "disagree": 0, "too_close_to_tell": 1}, "on_each_pair's_order": {"agree": 25, "disagree": 0, "too_close_to_tell": 3}, "mean_difference": -0.0113, "mean_absolute_difference_as_percent_of_the_mean_size": 7.7, "mean_absolute_difference_in_changes_between_members_as_percent_of_their_mean_size": 8.4}, "RPBE against rev-vdW-DF2": {"on_each_member's_sign": {"agree": 7, "disagree": 1}, "on_each_pair's_order": {"agree": 22, "disagree": 1, "too_close_to_tell": 5}, "mean_difference": -0.134, "mean_absolute_difference_as_percent_of_the_mean_size": 62.3, "mean_absolute_difference_in_changes_between_members_as_percent_of_their_mean_size": 50.2}}}, {"quantity": "the barrier, as the rise from the reactants to the highest of them, the top and the products, in eV", "methods_and_checks": ["Plane-wave PAW DFT. rev-vdW-DF2 made the structures and vibrations, from starts that learned potentials proposed, and r²SCAN+rVV10, optB88-vdW and RPBE are single points on those structures. optB88-vdW is close kin to rev-vdW-DF2, so their agreement shows little, and RPBE has no dispersion, so it binds large fragments too weakly. A star marks what is adsorbed. Each fragment is alone in its cell on a clean face, where a film that grows is crowded and rough. Energies are electronic, with no zero-point energy unless they say so. Against 15 barriers of small molecules on Ru, Rh, Ir and NiAl, derived from measurements (three are those of functionals that match molecular beams, one of them RPBE), the mean absolute error was 0.41 eV (46% of the mean size) in rev-vdW-DF2, 0.50 (55%) in r²SCAN+rVV10, 0.35 (39%) in optB88-vdW and 0.16 (18%) in RPBE. On average rev-vdW-DF2 put the 7 from the gas 0.56 eV (77%) too low, the 5 splittings on the surface 0.29 eV (31%) too low and the 3 recombinations 0.28 eV (22%) too high. In rev-vdW-DF2, 29 differences between them of over 0.2 eV (0.87 on average) were 58% off, and 86% had the right sign. So rev-vdW-DF2 missed our pass mark (0.2 eV and 25%, with differences under 50% off and 85% right in sign). RPBE met it. Trends between faces are barely tested. No measured case had a halogen, a precursor or a large ligand, or was on Mo or a silicide. In all 26 whole reactions that were checked against tabulated enthalpies (of metal halides, carbonyls and RuO₄), all four methods put the way from the gaseous precursor to the film too far uphill, by a mean 1.6 to 1.9 eV a molecule (47% to 57% of the mean size). Their spread doesn't show this error, and how it's shared among the steps is unknown."], "members": [{"member": "Mo(110)", "rev-vdW-DF2": 0.02, "r²SCAN+rVV10": 0.04, "optB88-vdW": 0.0, "RPBE": 0.0}, {"member": "Mo(111)", "note": "The Mo–I distance is already 3.59 Å in the minimum before this saddle, as such a bond is stretched in the reactant too. MoOI2* is 0.10 eV higher in rev-vdW-DF2 in the lowest pose found with no bond past the usual limit.", "rev-vdW-DF2": 0.12, "r²SCAN+rVV10": 0.2, "optB88-vdW": 0.12, "RPBE": 0.0}, {"member": "Mo(321)", "note": "The Mo–I distance is already 3.50 Å in the minimum before this saddle, as such a bond is stretched in the reactant too. MoOI2* is 0.18 eV higher in rev-vdW-DF2 in the lowest pose found with no bond past the usual limit.", "rev-vdW-DF2": 0.06, "r²SCAN+rVV10": 0.05, "optB88-vdW": 0.04, "RPBE": 0.01}, {"member": "Mo₃Si(110)", "rev-vdW-DF2": 0.28, "r²SCAN+rVV10": 0.31, "optB88-vdW": 0.26, "RPBE": 0.2}, {"member": "Mo₅Si₃(110)", "rev-vdW-DF2": 1.02, "r²SCAN+rVV10": 1.21, "optB88-vdW": 0.97, "RPBE": 0.72}, {"member": "hexagonal MoSi₂(10-11)", "note": "I* moves an atom of the slab by 0.85 Å, so it doesn't simply lie on the face as that was cut. ", "rev-vdW-DF2": 0.72, "r²SCAN+rVV10": 0.62, "optB88-vdW": 0.73, "RPBE": 0.58}, {"member": "tetragonal MoSi₂(110)", "note": "On a rigid slab the saddle has no imaginary mode, so its lowest one is left out of the rates.", "rev-vdW-DF2": 0.44, "r²SCAN+rVV10": 0.51, "optB88-vdW": 0.46, "RPBE": 0.38}, {"member": "tetragonal MoSi₂(112)", "note": "On the lowest proposed path DFT found no saddle, and its start relaxed straight to the products. The top moves distant atoms of the slab by up to 0.46 Å, so its energy may include a change of the face itself.", "rev-vdW-DF2": 0.0, "r²SCAN+rVV10": 0.0, "optB88-vdW": 0.0, "RPBE": 0.0}], "agreement": {"margin": 0.05, "all methods but RPBE": {"on_each_member's_sign": {"agree": 5, "disagree": 0, "too_close_to_tell": 3}, "on_each_pair's_order": {"agree": 25, "disagree": 0, "too_close_to_tell": 3}}, "all methods": {"on_each_member's_sign": {"agree": 4, "disagree": 0, "too_close_to_tell": 4}, "on_each_pair's_order": {"agree": 22, "disagree": 0, "too_close_to_tell": 6}}, "r²SCAN+rVV10 against rev-vdW-DF2": {"on_each_member's_sign": {"agree": 5, "disagree": 0, "too_close_to_tell": 3}, "on_each_pair's_order": {"agree": 25, "disagree": 0, "too_close_to_tell": 3}, "mean_difference": 0.035, "mean_absolute_difference_as_percent_of_the_mean_size": 18.8, "mean_absolute_difference_in_changes_between_members_as_percent_of_their_mean_size": 22.6}, "optB88-vdW against rev-vdW-DF2": {"on_each_member's_sign": {"agree": 5, "disagree": 0, "too_close_to_tell": 3}, "on_each_pair's_order": {"agree": 25, "disagree": 0, "too_close_to_tell": 3}, "mean_difference": -0.01, "mean_absolute_difference_as_percent_of_the_mean_size": 5.3, "mean_absolute_difference_in_changes_between_members_as_percent_of_their_mean_size": 6.0}, "RPBE against rev-vdW-DF2": {"on_each_member's_sign": {"agree": 4, "disagree": 0, "too_close_to_tell": 4}, "on_each_pair's_order": {"agree": 22, "disagree": 0, "too_close_to_tell": 6}, "mean_difference": -0.0963, "mean_absolute_difference_as_percent_of_the_mean_size": 28.9, "mean_absolute_difference_in_changes_between_members_as_percent_of_their_mean_size": 24.5}}}]}